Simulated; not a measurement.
{"formula": "YAsO4", "space_group": "I4_1/amd", "property": "Seebeck coefficient against doping and temperature", "of": {"carriers": "electrons"}, "method": {"name": "Boltzmann equation at a constant relaxation time, on HSE06's bands with spin–orbit coupling, as our own script fitted them to its levels and r²SCAN's", "program": "The DFT code and BoltzTraP2 26.3.1"}, "notes": ["BoltzTraP2 interpolated the bands from 120 k-points that symmetry leaves distinct, and misses further points near the edges by about 1 meV.", "Each mass is that of one parabolic band with as many electrons and the same conductivity or Seebeck coefficient.", "The values without an axis are for grains of all orientations side by side.", "While one sign of carrier conducts, the coefficient depends on how the relaxation time changes with energy, and not on its length. The second set of values has scattering in proportion to the density of states, which in doped crystals missed measurements by more, nearly always falling short, and sometimes had the wrong sign.", "The highest power factor is sought among the dopings of 10¹⁷ to 10²¹ per cm³ that give the coefficient the carriers' own sign, and leave the Fermi level within 0.5 eV of the gap.", "Doping only moves the Fermi level in the static crystal's bands, which is crude at 10²¹ per cm³. Phonon drag and polarons are left out, and whether the crystal can be so doped or so heated isn't calculated.", "The remaining notes are on the crystal's structure and ground state.", "The gap in r²SCAN is typically 20 to 30% too narrow, by our tests."], "caution": "Some of these results are doubtful; see the notes after them.", "values": {"net_doping_per_cm3": [1e+18, 1e+19, 1e+20, 1e+21], "seebeck_coefficient_microvolt_per_K": {"300 K": [-396, -206, -65, null], "600 K": [-487, -291, -120, null], "900 K": [-541, -344, -162, null]}, "seebeck_coefficient_with_scattering_by_density_of_states_microvolt_per_K": {"300 K": [-346, -162, -40, null], "600 K": [-436, -243, -81, null], "900 K": [-488, -292, -115, null]}, "seebeck_coefficient_by_axis_microvolt_per_K": {"a": {"300 K": [-396, -206, -65, null], "600 K": [-486, -291, -120, null], "900 K": [-541, -344, -162, null]}, "c": {"300 K": [-396, -206, -65, null], "600 K": [-487, -292, -120, null], "900 K": [-542, -345, -163, null]}}, "conductivity_over_relaxation_time_1e18_per_ohm_m_s": {"300 K": [0.059, 0.58, 5.5, null], "600 K": [0.057, 0.56, 5.4, null], "900 K": [0.054, 0.54, 5.2, null]}, "conductivity_over_relaxation_time_by_axis_1e18_per_ohm_m_s": {"a": {"300 K": [0.057, 0.56, 5.3, null], "600 K": [0.054, 0.54, 5.2, null], "900 K": [0.052, 0.52, 5.0, null]}, "c": {"300 K": [0.063, 0.63, 5.9, null], "600 K": [0.061, 0.6, 5.8, null], "900 K": [0.059, 0.58, 5.6, null]}}, "fermi_level_above_the_conduction_band_bottom_eV": {"300 K": [-0.05, 0.02, 0.16, null], "600 K": [-0.16, -0.04, 0.14, null], "900 K": [-0.29, -0.11, 0.12, null]}, "conductivity_mass_in_electron_masses": {"300 K": [0.48, 0.48, 0.51, null], "600 K": [0.5, 0.5, 0.52, null], "900 K": [0.52, 0.52, 0.54, null]}, "seebeck_mass_in_electron_masses": {"300 K": [0.47, 0.47, 0.48, null], "600 K": [0.47, 0.48, 0.48, null], "900 K": [0.48, 0.48, 0.49, null]}, "highest_power_factor_over_relaxation_time_1e10_W_per_m_K2_s": {"300 K": 2.8, "600 K": 7.8, "900 K": 14}, "doping_at_that_power_factor_per_cm3": {"300 K": 3e+19, "600 K": 8e+19, "900 K": 2e+20}, "seebeck_coefficient_at_that_power_factor_microvolt_per_K": {"300 K": -129, "600 K": -134, "900 K": -134}, "gap_of_these_bands_eV": 6.11}, "structure": {"origin_choice": 2, "cell": {"a": 7.067, "c": 6.297}, "sites": [["Y", "4a", 0, 0.75, 0.125], ["As", "4b", 0, 0.25, 0.375], ["O", "16h", 0, 0.0686, 0.2008]], "relaxed_in": "r²SCAN", "starting_structure": "a calculated one from the Materials Project"}, "ground_state": {"method": "r²SCAN", "program": "dft", "energy_above_hull_meV_per_atom": 0, "magnetic_order": "none"}, "notes_on_the_results": {"notes": ["The bands are r²SCAN's, corrected by a fit to HSE06's own levels at 40 k-points. Near the edges the fit misses a point that is left out of it by about 4 meV, on average.", "The bands have a gap of 6.11 eV, against a gap of 4.87 eV in r²SCAN with spin–orbit coupling.", "Within 0.3 eV of their bottom, the conduction bands have minima at Γ (one valley).", "A null Seebeck coefficient at one doping is where the Fermi level would lie over 0.5 eV beyond the gap, which wasn't calculated."], "on_the_method": {"known_error": "In our only tests with gaps over 1 eV in r²SCAN, on three oxides and TiCoSb, whose gaps reach 2.2 eV, it fell short of all 14 measured coefficients, typically by a third."}}, "run_times": {"this_property": ["r²SCAN+SOC single point with band energies, 3 runs (12 atoms, 4×4×4 k-mesh): from 10 s (bands at 16 k-points) to 19 s (bands at 96 k-points) on 16 vCPUs (AMD EPYC), summing to 40 s.", "r²SCAN+SOC single point with band energies, 2 runs (12 atoms, 4×4×4 k-mesh): 16 s (bands at 6 k-points) and 17 s (bands at 8 k-points) on 4 vCPUs (AMD EPYC).", "Gaussian-process model of a hybrid's correction to the bands, 3 runs: 1 to 2 s each on 4 vCPUs (AMD EPYC), summing to 5 s.", "HSE06+SOC single point with band energies, 2 runs (12 atoms, 3×3×3 k-mesh, light settings): 70 s (bands at 15 k-points) and 81 s (bands at 19 k-points) on 16 vCPUs (AMD EPYC).", "BoltzTraP2, band interpolation and Boltzmann transport (12 atoms, 12 bands, 120 irreducible k-points): 7 s on 4 vCPUs (AMD EPYC).", "BoltzTraP2, band interpolation and search for valleys (12 atoms, 12 bands, 120 irreducible k-points): 4 s on 4 vCPUs (AMD EPYC).", "Together these used 54 vCPU-minutes."]}}